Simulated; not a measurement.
{"formula": "Ge", "space_group": "P6_3/mmc", "property": "point defect", "of": {"defect": "interstitial Cu"}, "method": {"name": "r²SCAN supercell at one k-point, searched from several starting structures in PBEsol, corrected for its size, and set against HSE06's band edges", "program": "VASP 6.6.1, with our DFT code for the band edges and the permittivity, and pydefect 0.10.1 for the correction", "known_error": "This sort of defect wasn't checked systematically, but donors' levels deeper than 0.1 eV were 0.4 eV from measured ones on average, and anion vacancies' 0.6 eV; formation energies were 0.5 eV off for Schottky and Frenkel pairs, nearly all in halides, and a like calculation of neutral oxygen vacancies was 0.8 eV off."}, "notes": ["Where Cu has a partly filled d or f shell, its levels are less sure, since r²SCAN misplaces such a shell.", "Only the nearest neighbours are listed, so longer bonds may be left out."], "caution": "Some of these results are doubtful; see the notes after them.", "values": {"host_band_gap_eV": 0.57, "stable_charges": [1, 0], "transition_levels": [{"charges": "+1/0", "above_valence_band_eV": 0.56, "below_conduction_band_eV": 0.01, "kind": "shallow donor"}], "formation_energy_with_fermi_level_at_valence_band_top_eV": {"+1": 1.7, "0": 2.26, "-1": 2.93}, "formation_energy_with_fermi_level_in_mid_gap_eV": 1.99, "growth_for_these_energies": {"favours_the_defect": "most", "chemical_potentials_from_elements_at_0_K_eV": {"Cu": 0.0}, "in_equilibrium_with": ["elemental Cu"]}}, "measured": ["Measured on Ge (Fd-3m): defect level above the valence band 0.23 eV (single crystal, for Cu, interstitial, deep donor, DLTS).", "Measured on Ge (Fd-3m): defect level above the valence band 0.23 eV (for Cu, interstitial Cu, deep donor, level H3, p-type, DLTS)."], "structure": {"cell": {"a": 4.004, "c": 13.144}, "sites": [["Ge", "4e", 0, 0, 0.0932], ["Ge", "4f", "1/3", "2/3", 0.1559]], "relaxed_in": "r²SCAN", "starting_structure": "a calculated one from the Materials Project"}, "ground_state": {"method": "r²SCAN", "program": "our DFT code", "energy_above_hull_meV_per_atom": 8, "magnetic_order": "none"}, "notes_on_the_results": {"notes": ["Charges from +3 to −1 were calculated, in a supercell of 56 atoms whose images lie 10.6 Å apart. There, at one mean-value k-point, away from Γ, VASP relaxed twelve defect structures with PBEsol, and then, with r²SCAN, the best at each charge that the defect held. A relaxation stops, often at its first step in the second functional, once it is predicted to gain under 4 meV more in the first or 8 meV in the second, and that gain is counted. One that runs out of steps may have up to 50 meV left. The size correction (after Kumagai and Oba) uses a static permittivity of 14.6 to 15.7 by axis, from our DFT code's perturbation theory with r²SCAN. That functional gives this crystal a direct gap of only 0.27 eV, so the permittivity is a rough one, from a coarse k-mesh that avoids the points of high symmetry.", "Aligned by the mean electrostatic potential, HSE06's valence-band top lies 0.11 eV below r²SCAN's, and its conduction-band bottom 0.17 eV above r²SCAN's, whose gap is 0.28 eV with the supercell's settings. Unless it is said below, a deep level stays put while those edges move, so its depth changes by that edge's shift.", "The level (+1/0) is shallow: no deeper state of its electron was found by a search that began in PBEsol, and a hydrogen-like model with a calculated band mass of 0.13 free-electron masses binds it by under 0.01 eV. No negative state was found to be stable in the gap (though the crossing (+1/−1) lies only 0.05 eV inside the conduction band).", "At a charge of +1, it has 10 Ge at 2.51 to 2.87 Å.", "At a charge of −1 it or the atoms near it can rearrange, but the best such structure that was found misses being stable by 0.10 eV where it comes nearest: it has 12 Ge at 2.58 to 3.14 Å.", "The remaining notes are on the crystal's structure and ground state.", "Another structure of this formula, a measured one (COD 9011999) in space group Fd-3m, lies 7 meV per atom below the crystal.", "In r²SCAN, a gap as narrow as this crystal's is often half the real one, or less."]}, "run_times": {"this_property": ["Our DFT code, r²SCAN single point (8 atoms, 72 k-points): 5 s on 4 vCPUs (AMD EPYC).", "Our DFT code, HSE06 single point with band energies, 2 runs (8 atoms, 98 k-points): 35 s (bands at 1 k-point) and 49 s (bands at 3 k-points) on 16 vCPUs (AMD EPYC).", "Our DFT code, r²SCAN single point with band energies (8 atoms, 147 k-points, bands at 4 k-points): 6 s on 4 vCPUs (AMD EPYC).", "Our DFT code, r²SCAN DFPT permittivity and Born charges with their ground state (8 atoms, 72 k-points): 4.7 min on 4 vCPUs (AMD EPYC).", "Our DFT code, r²SCAN DFPT Γ-point phonons with their ground state (8 atoms, 72 k-points): 3.4 min on 16 vCPUs (AMD EPYC).", "pydefect, finite-size charge corrections, 12 runs: 2 to 3 s each on 4 vCPUs (Intel Xeon), summing to 34 s.", "Its runs, timed or not, include those on the perfect crystal, and any on an element, but not those behind its hull of competing phases."]}}